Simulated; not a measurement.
{"formula": "Cu4Au3Zn4", "space_group": "Immm", "property": "Mössbauer parameters", "of": {"nucleus": "197Au"}, "method": {"name": "r²SCAN", "program": "dft", "known_error": "Those of linear gold(I) were 11 to 38% too small, and those of square-planar gold(III) up to 1.9 mm/s off, most of all where the measured one is near zero."}, "notes": ["Spin–orbit coupling is left out, which can move the gradients at and beside Au. In our tests it moved some heavy elements' by next to nothing, and Bi's in Bi₂Se₃ by over half."], "caution": "Some of these results are doubtful; see the notes after them.", "structure": {"cell": {"a": 2.923, "b": 3.319, "c": 31.482}, "sites": [["Cu", "4i", 0, 0, 0.0898], ["Cu", "4i", 0, 0, 0.2703], ["Au", "2a", 0, 0, 0], ["Au", "4i", 0, 0, 0.3605], ["Zn", "4i", 0, 0, 0.189], ["Zn", "4i", 0, 0, 0.4492]], "relaxed_in": "r²SCAN", "starting_structure": "a calculated one from the Alexandria database"}, "values": {"sites": {"Au1": {"isomer_shift_mm_per_s": null, "quadrupole_splitting_mm_per_s": 1.38, "Vzz_1e21_V_per_m2": 12.1, "asymmetry": 0.71, "Vzz_axis": "along b"}, "Au2": {"isomer_shift_mm_per_s": null, "quadrupole_splitting_mm_per_s": 1.12, "Vzz_1e21_V_per_m2": 10.1, "asymmetry": 0.56, "Vzz_axis": "along b"}}}, "ground_state": {"method": "r²SCAN", "program": "dft", "energy_above_hull_meV_per_atom": 20, "magnetic_order": "none"}, "notes_on_the_results": {"notes": ["The parameters are for atoms at rest. Velocities are for the γ ray of 77.3 keV. The splitting has the sign of eQVzz, for the ground level's tabulated quadrupole moment Q of +547 mb (Stone, IAEA, INDC(NDS)-0833, 2021). A site's number counts its element's sites in the structure's order.", "At Au1 the isomer shift comes out as +1.95 mm/s.", "At Au1, a coarser mesh of k-points changes the quadrupole splitting by 0.09 mm/s.", "At Au2 the isomer shift comes out as +1.85 mm/s.", "At Au2, a coarser mesh of k-points changes the quadrupole splitting by 0.13 mm/s.", "By Löwdin's projections in the DFT code, Au1's d orbitals hold 9.78 electrons, and dxy + dx²−y² − (dxz + dyz)/2 − dz² is −0.01, with z along the axis of Vzz; Au2's d orbitals hold 9.77 electrons, and dxy + dx²−y² − (dxz + dyz)/2 − dz² is −0.01, with z along the axis of Vzz. These counts move charge from anions to cations, so they compare only between sites with like neighbours, and to about 0.03 electron. A positive imbalance makes Vzz more positive, but uneven p orbitals, which aren't counted, often outweigh it.", "The isomer shift is against a source in Pt, from the density at the nucleus by a straight line that is fitted to the measured shifts of 12 sites. It misses those by nearly a fifth of their range, so the shift isn't given as a value."]}, "run_times": {"this_property": ["r²SCAN single point with electric field gradients (11 atoms, 1,536 k-points): 64 s on 4 vCPUs (Intel Xeon).", "r²SCAN single point with electric field gradients on a coarser k-mesh as a check (11 atoms, 648 k-points): 61 s on 4 vCPUs (Intel Xeon).", "r²SCAN single point (11 atoms, 648 k-points): 76 s on 4 vCPUs (AMD EPYC).", "Together these used 13 vCPU-minutes."]}}